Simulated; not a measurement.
{"material": "amorphous In₃₈Zn₃₀Sn₂₃Hf₉ oxide", "family": "amorphous oxide semiconductors", "design": {"base": "In", "second": "Zn", "second_percent": 30, "third": "Sn", "third_percent": 23, "fourth": "Hf", "fourth_percent": 9}, "nominal_atomic_percent": {"Hf": 3.59, "In": 15.14, "O": 60.16, "Sn": 9.16, "Zn": 11.95}, "method": "One cell of this glass, which learned potentials quenched from the melt and DFT then relaxed. One cell's values scatter about the glass's. Springs kept the hot anions from pairing. So fast a quench leaves more disorder than a real glass has, and the composition may really crystallise or unmix. VASP then calculated the cells in r²SCAN+rVV10 at one k-point, without spin. A cell counts as relaxed if no force is over 0.15 eV/Å. A learned potential proposes how the ions follow a strain or a field, and directions in which it slides are pinned. That can leave one cell's modulus a fifth too high. The moduli are Voigt's averages, an upper bound. Neighbours are counted within 1.32 times the cation's usual distance to its three nearest anions, and their means are over the cations. The mean bond length averages each kind of bond's median. The formation energy is from the elements' crystals and molecules, whose runs had their own cutoff and k-meshes, with no correction. The electrons' responses are plain r²SCAN's. The spectrum is of independent electrons on a finer mesh, with the empty bands raised by HSE06's shift. Tauc's line is fitted where α is 30,000 to 200,000 per cm, and no gap is given where it ends well below the cells' lowest transitions. The index is at 633 nm, from ε∞ in a finite field, with that spectrum's dispersion.", "check_against_measurements": {"summary": "Against measurements on dense films and bulk glasses of oxides and oxynitrides, this method's mean error, and its root-mean-square error in a change, were: density 1% low and 5% (45 cases); Young's modulus 18% low and 21% (29 cases); index 1% high and 3% (34 cases); dielectric constant κ 3% low and 37% (76 cases); Tauc gap 13% low and 23% (31 cases, and 1 with no value). Over amorphous materials of all sorts, they were 1% high and 2% for 50 bond lengths, and 1% high and 13% for 53 coordination numbers. No formation energy or thermal conductivity was compared.", "properties": {"density": {"bar": "met", "least_change_taken_as_resolved": "12%"}, "Young's modulus": {"bar": "missed, with an error in a change of 21% (23% among films), against a bar of 11% and 64% for predicting no change", "least_change_taken_as_resolved": "26%"}, "refractive index": {"bar": "missed, with an error in a change of 4.1% among films, against a bar of 3.5% and 19% for predicting no change", "least_change_taken_as_resolved": "7%"}, "dielectric constant κ": {"bar": "missed, with an error in a change of 37% (45% among films), against a bar of 15% and 90% for predicting no change", "least_change_taken_as_resolved": "57%"}, "mean bond length": {"bar": "missed, with an error in a change of 2.7% among films, against a bar of 2% and 22% for predicting no change", "least_change_taken_as_resolved": "4%"}, "mean coordination number": {"bar": "missed, with an error in a change of 13% (15% among films), against a bar of 10% and 69% for predicting no change", "least_change_taken_as_resolved": "17%"}}}, "atoms_in_the_cell": {"Hf": 4, "In": 14, "O": 59, "Sn": 9, "Zn": 12}, "density_g_per_cm3": 6.866, "youngs_modulus_gpa": 92.088, "mean_coordination": 5.359, "mean_bond_length_angstrom": 2.089, "formation_energy_ev_per_atom": -1.934, "bulk_modulus_gpa": 91.79, "shear_modulus_gpa": 34.547, "failures": [], "structure_from_the_learned_potential": {"cubic_cell_side_angstrom": 10.753, "positions_angstrom": {"Hf": [[1.258, 7.043, 1.354], [6.315, 3.359, 10.697], [3.908, 1.242, 9.456], [1.312, 2.857, 9.35]], "In": [[2.88, 3.338, 1.553], [7.861, 4.418, 6.051], [4.714, 7.487, 2.698], [1.115, 0.285, 7.61], [1.787, 1.77, 4.407], [9.443, 7.561, 6.406], [7.294, 10.145, 4.596], [3.276, 8.882, 10.005], [1.188, 0.297, 0.889], [5.061, 0.319, 1.726], [4.81, 1.496, 4.683], [3.409, 9.447, 6.658], [10.605, 8.761, 9.473], [9.551, 3.22, 0.753]], "O": [[8.16, 2.423, 10.062], [1.87, 9.072, 8.251], [4.798, 4.268, 1.39], [0.055, 3.274, 5.38], [8.528, 5.216, 0.31], [1.659, 3.601, 3.261], [2.036, 4.3, 7.931], [3.555, 3.04, 5.343], [9.376, 5.658, 5.284], [6.626, 10.081, 0.749], [3.156, 0.078, 5.122], [10.73, 6.916, 10.53], [5.214, 8.573, 6.135], [8.982, 1.275, 1.831], [6.772, 3.485, 4.438], [1.138, 0.07, 2.978], [9.817, 10.49, 10.642], [8.707, 9.326, 3.194], [6.665, 6.117, 6.269], [2.343, 7.889, 2.959], [3.616, 1.644, 2.816], [6.8, 6.462, 2.686], [7.212, 0.179, 8.575], [2.361, 5.483, 1.199], [5.228, 2.627, 8.452], [8.024, 5.024, 8.234], [1.698, 0.756, 9.672], [2.83, 7.453, 6.202], [9.068, 7.595, 8.496], [3.517, 10.633, 0.371], [1.387, 8.917, 0.412], [4.504, 5.843, 3.968], [8.356, 8.141, 0.646], [4.477, 10.113, 8.457], [0.803, 2.427, 0.711], [4.689, 7.687, 0.63], [6.009, 0.413, 6.081], [2.717, 1.773, 7.789], [1.443, 5.59, 4.983], [9.381, 3.797, 2.833], [6.384, 0.903, 3.328], [3.121, 2.998, 10.245], [10.426, 6.378, 2.553], [7.153, 3.323, 1.728], [5.703, 5.166, 9.908], [7.897, 9.004, 6.206], [8.809, 0.947, 4.574], [2.939, 6.853, 9.613], [10.623, 4.186, 9.822], [4.321, 5.536, 7.378], [0.31, 6.228, 7.635], [6.212, 7.906, 8.839], [8.18, 2.556, 6.924], [5.339, 1.696, 0.137], [9.98, 10.179, 8.035], [10.554, 1.991, 8.19], [4.731, 9.481, 3.157], [0.034, 8.556, 5.217], [0.527, 0.645, 5.651]], "Sn": [[2.393, 6.323, 7.82], [6.394, 9.45, 7.506], [6.21, 5.989, 8.211], [10.711, 4.731, 3.939], [8.478, 10.126, 1.385], [7.965, 2.274, 3.273], [9.57, 5.789, 9.301], [8.533, 6.541, 1.789], [9.013, 0.927, 9.013]], "Zn": [[4.105, 5.772, 0.153], [0.509, 4.536, 6.688], [3.049, 4.655, 4.36], [10.359, 10.192, 4.242], [3.8, 3.453, 7.29], [6.552, 1.762, 7.429], [2.792, 9.806, 3.416], [1.505, 7.506, 4.722], [9.727, 1.8, 6.089], [4.857, 6.69, 5.704], [5.979, 4.641, 2.958], [6.449, 8.314, 10.731]]}}, "structure_relaxed_by_dft": {"cubic_cell_side_angstrom": 10.737, "positions_angstrom": {"Hf": [[1.258, 7.038, 1.355], [6.303, 3.357, 10.669], [3.907, 1.237, 9.452], [1.315, 2.872, 9.33]], "In": [[2.873, 3.333, 1.55], [7.861, 4.39, 6.059], [4.708, 7.473, 2.687], [1.123, 0.297, 7.598], [1.787, 1.766, 4.407], [9.42, 7.54, 6.394], [7.25, 10.1, 4.562], [3.274, 8.87, 9.993], [1.191, 0.299, 0.891], [5.054, 0.315, 1.729], [4.816, 1.518, 4.675], [3.422, 9.438, 6.646], [10.585, 8.756, 9.449], [9.536, 3.214, 0.757]], "O": [[8.141, 2.425, 10.052], [1.87, 9.064, 8.228], [4.791, 4.257, 1.392], [0.041, 3.258, 5.374], [8.511, 5.216, 0.317], [1.651, 3.596, 3.258], [2.019, 4.304, 7.916], [3.552, 3.042, 5.341], [9.357, 5.64, 5.274], [6.615, 10.058, 0.75], [3.163, 0.09, 5.121], [10.723, 6.911, 10.508], [5.218, 8.554, 6.122], [8.976, 1.27, 1.825], [6.753, 3.461, 4.452], [1.133, 0.073, 2.978], [9.807, 10.49, 10.608], [8.685, 9.289, 3.17], [6.665, 6.092, 6.256], [2.358, 7.879, 2.948], [3.607, 1.642, 2.816], [6.784, 6.46, 2.685], [7.199, 0.173, 8.577], [2.357, 5.473, 1.203], [5.235, 2.65, 8.466], [8.013, 5.001, 8.23], [1.716, 0.763, 9.656], [2.831, 7.45, 6.185], [9.027, 7.592, 8.486], [3.504, 10.622, 0.384], [1.381, 8.911, 0.417], [4.497, 5.834, 3.956], [8.36, 8.126, 0.623], [4.473, 10.106, 8.451], [0.81, 2.428, 0.7], [4.673, 7.682, 0.624], [5.994, 0.409, 6.071], [2.727, 1.787, 7.78], [1.438, 5.578, 4.996], [9.364, 3.783, 2.836], [6.371, 0.905, 3.318], [3.129, 3.009, 10.227], [10.419, 6.362, 2.544], [7.14, 3.311, 1.725], [5.704, 5.176, 9.906], [7.892, 8.993, 6.185], [8.779, 0.924, 4.561], [2.925, 6.844, 9.597], [10.603, 4.184, 9.81], [4.311, 5.527, 7.372], [0.297, 6.232, 7.626], [6.188, 7.891, 8.818], [8.172, 2.522, 6.95], [5.335, 1.687, 0.141], [9.963, 10.175, 8.004], [10.547, 2.006, 8.176], [4.759, 9.459, 3.176], [0.017, 8.527, 5.191], [0.531, 0.634, 5.64]], "Sn": [[2.378, 6.325, 7.8], [6.398, 9.431, 7.493], [6.201, 5.976, 8.196], [10.697, 4.718, 3.935], [8.472, 10.11, 1.365], [7.95, 2.265, 3.267], [9.55, 5.788, 9.295], [8.518, 6.544, 1.796], [8.994, 0.948, 8.974]], "Zn": [[4.09, 5.755, 0.145], [0.488, 4.526, 6.682], [3.043, 4.654, 4.358], [10.334, 10.171, 4.233], [3.801, 3.468, 7.284], [6.518, 1.747, 7.42], [2.8, 9.798, 3.418], [1.505, 7.498, 4.707], [9.703, 1.77, 6.073], [4.853, 6.67, 5.691], [5.968, 4.626, 2.957], [6.442, 8.29, 10.71]]}}, "run_times": ["melt and quench on the learned potential PET-MAD-S 1.6 (with VASP's single points, to correct its pressure), 6 runs (98 to 103 atoms): 3,139 to 9,326 s each on 16 vCPUs (AMD EPYC, Intel Xeon).", "r²SCAN+rVV10 relaxation in VASP, 6 runs (98 to 103 atoms): 1,068 to 4,147 s each on 16 vCPUs (AMD EPYC, Intel Xeon).", "r²SCAN response to a field in VASP, 4 runs (98 to 103 atoms): 2,018 to 4,466 s each on 16 vCPUs (AMD EPYC, Intel Xeon).", "r²SCAN+rVV10 force constants in VASP, 4 runs (98 to 103 atoms): 1,684 to 4,078 s each on 16 vCPUs (AMD EPYC).", "r²SCAN+rVV10 elastic constants in VASP, 6 runs (98 to 103 atoms): 2,635 to 12,335 s each on 16 vCPUs (AMD EPYC, Intel Xeon).", "HSE06 levels in VASP, 4 runs (98 to 103 atoms): 382 to 662 s each on 16 vCPUs (AMD EPYC).", "r²SCAN optical spectrum in VASP, 4 runs (98 to 103 atoms): 1,835 to 2,242 s each on 16 vCPUs (AMD EPYC)."]}